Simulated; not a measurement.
{"formula": "BaGeO3", "space_group": "P-1", "property": "band gap", "method": {"name": "HSE06, without phonons or spin–orbit coupling, but for the values that name the coupling", "program": "dft", "known_error": "In our tests on crystals other than halides to which it gave 4 to 6 eV, HSE06 missed 14 measured band gaps by 0.4 eV on average, nearly always too narrow, and 28 edges of absorption by as much, either way."}, "notes": ["Coordinates of k are in the reciprocal axes of the conventional cell."], "caution": "The crystal's structure or ground state is in some doubt; see the notes after the results.", "structure": {"cell": {"a": 7.509, "b": 8.056, "c": 9.485, "alpha": 106.51, "beta": 93.73, "gamma": 95.13}, "sites": [["Ba", "2i", 0.0507, 0.2577, 0.4928], ["Ba", "2i", 0.2054, 0.9403, 0.1242], ["Ba", "2i", 0.3171, 0.4816, 0.2195], ["Ge", "2i", 0.2101, 0.5582, 0.8301], ["Ge", "2i", 0.2422, 0.1508, 0.8021], ["Ge", "2i", 0.4329, 0.8036, 0.6527], ["O", "2i", 0.0195, 0.55, 0.7151], ["O", "2i", 0.0485, 0.06, 0.6847], ["O", "2i", 0.1987, 0.1694, 0.9821], ["O", "2i", 0.2101, 0.6141, 0.0182], ["O", "2i", 0.2941, 0.7124, 0.4941], ["O", "2i", 0.311, 0.3559, 0.7675], ["O", "2i", 0.3388, 0.2157, 0.3487], ["O", "2i", 0.3807, 0.7112, 0.8004], ["O", "2i", 0.4297, 0.0336, 0.7457]], "relaxed_in": "r²SCAN", "starting_structure": "a calculated one from the Alexandria database"}, "values": {"band_gap_eV": 5.18, "gap_type": "indirect", "valence_top_at": "zone-boundary point k = (0.5, −0.5, 0.5)", "conduction_bottom_at": "Γ", "least_direct_gap_eV": 5.24, "least_direct_gap_at": "Γ", "band_gap_with_spin_orbit_eV": 5.17}, "ground_state": {"method": "r²SCAN", "program": "dft", "energy_above_hull_meV_per_atom": 51, "band_gap_eV": 4.08, "magnetic_order": "none"}, "notes_on_the_results": {"notes": ["The gap with spin–orbit coupling is HSE06's, less the 0.01 eV that the coupling takes from the gap in r²SCAN on this structure.", "The remaining notes are on the crystal's structure and ground state.", "The crystal lies 51 meV per atom above another structure of this formula, one from OQMD in space group C2/c.", "Another structure of this formula, one from the Materials Project in space group P2_12_12_1, lies 37 meV per atom below the crystal."]}, "run_times": {"this_property": ["HSE06 single point with band energies (30 atoms, 12 k-points, bands at 6 k-points): 32 s on 16 vCPUs (AMD EPYC).", "r²SCAN+SOC single point with band energies (30 atoms, 18 k-points, with a search for the band edges over many further k-points): 44 s on 16 vCPUs (AMD EPYC).", "Together these used 20 vCPU-minutes.", "Of these, the runs added for a study of the band edges with spin–orbit coupling (methods run: r²SCAN+SOC) used 12 vCPU-minutes.", "A calculation may also rest on runs that weren't added for it."]}}